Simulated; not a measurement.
{"property": "formation energy and charge levels of a defect in a 2D semiconductor or insulator", "host": "monolayer GaSe (GaSe type)", "formula": "GaSe", "defect": "In on a site of Ga beside an adatom of H", "symbol": "In_Ga–H_ad", "series": ["Atoms on a site of Ga, beside an adatom of H, in monolayer GaSe, with what is put in changing", "Monolayers with In on the site of a cation beside H as an adatom, with the host changing"], "method": "Plane-wave PAW DFT in our DFT code, on a free-standing monolayer that repeats only in its plane, with no symmetry and no vibrations. r²SCAN+rVV10 made 104 rough relaxations in a cell of 48 sites at one k-point, from different sites, remade bonds, random moves and net spins, and from the lowest neutral shapes among 120 relaxations in a learned potential. The search had no starts from the learned potential PET-MAD. In 3,051 other cases its starts gave a neutral form over 0.1 eV (4% of a typical gap) below the other first starts' in 1.0%, and such a form of another defect in 2.4%. That test covered only neutral states. r²SCAN+rVV10 relaxed the lowest few at each charge in the main cell of 144 sites at Γ, and HSE06, which has no dispersion here, relaxed the lowest few of those, and each charge's shape at the next. r²SCAN+rVV10 also tried HSE06's lowest. rev-vdW-DF2 relaxed only r²SCAN+rVV10's lowest, or failing that HSE06's. Each of these three functionals has its own lattice, which is held. Forces were brought under 0.025 eV/Å. The charges from −2 to +2 were tried. The screened hybrid is a single point on HSE06's structure. It is r²SCAN with a share of exact exchange that follows the sheet's calculated screening, from 13% at short range to 100% at long range. Spin–orbit coupling is only in the values that name it, which are single points with any moment along the normal. Each listed charge's lowest state in the main cell was tested by our DFT code's search for lower electronic states. A charged cell is corrected to a lone defect by our own form of the dielectric-slab correction (after Komsa and others, Phys. Rev. X 4, 031044), with r²SCAN+rVV10's static polarisabilities and the far atoms' potentials.", "lab_check_and_known_error": "This kind missed its lab check for levels, sites and ionisation energies, and passed it for the type of doping. The levels were measured by tunnelling in Mo and W dichalcogenides on substrates, while these sheets are free, and are themselves uncertain by 0.1 to 0.35 eV. With spin–orbit shifts added, HSE06's one-electron levels missed 21 measured depths by 0.30 eV on average (14% of the gap, against a mark of 10%), mostly by being shallower, and ordered 87% of clearly different pairs rightly. Its charge transition levels missed 12 by 0.29 eV (15%), the screened hybrid's by 0.27 (14%), and both ordered only 55% rightly. HSE06 had the measured type of doping in 24 of 26 cases, and the site, shape or spin in 10 of 14, some of them measured on thicker crystals, and two hosts' ionisation energies missed by 3% on average. Before doubtful measurements were set aside those were 25 of 29, 10 of 15 and, for three hosts, 6%. No formation energy was checked against a measurement. In r²SCAN+rVV10, and mostly in Mo and W dichalcogenides, a cell about twice as large moved formation energies and levels by 0.02 eV on average (under 1% of the mean energy or gap), though a shallow carrier's can move by 0.2. In that functional VASP repeated 49 formation energies to 0.02 eV on average (0.7% of their mean size), and 99 levels to under 0.01 eV (0.3% of the gap). In 59 cases from across this kind, a search with three times the starts found an HSE06 state that was over 0.1 eV lower (4% of a typical gap) at 10 of 195 charges, by up to 0.85 eV, though at none in a Mo or W dichalcogenide.", "definitions": "A defect counts as named while its guests stay near their sites and no other atom leaves its own by most of a bond. Other defects of the same atoms, such as swaps, weren't searched in full. Charge transition levels are thermodynamic, between the lowest shapes and spins found at each charge, and include the weakly screened energy of charging a sheet in vacuum. Of the band gaps, only the screened hybrid's and G₀W₀'s have that energy too, so a level just beyond another method's edge (a negative depth) can be inside a free sheet's gap. The screened hybrid's depths can be a few tenths of an eV too large, as its gap is mostly wider than G₀W₀'s and lacks spin–orbit coupling. A substrate or a dielectric would narrow the gap, and make donors and acceptors shallower. A carrier spreads over the cell if its mean weight on the outer half of the atoms is over 60% of that on all. A charge that is only such a carrier isn't counted, and a method that doesn't hold a charge has no value for its levels. A defect that is positive at mid-gap acts as a donor, and one that is negative as an acceptor, while a neutral one may still be a deep trap. There two charges are given where a level lies within 0.1 eV, and a neutral defect's spread carrier counts as given up. The screening length is 2π times the in-plane polarisability. One-electron levels are Kohn–Sham eigenvalues above that method's valence band, aligned by the far atoms with no charge correction. They're among the ten bands on either side of the last filled one, less those that spread over the cell. Without spin or spin–orbit coupling each holds two electrons. HSE06's solid reservoirs have r²SCAN+rVV10's cells, which are scaled to its own minimum unless they hold layers, chains or molecules. In a limit that is rich in one of the host's elements, the monolayer sets the other's, and no further compound is considered. A method in which the monolayer is unstable against its elements has no such limits. Heights count from the bent sheet, and nearest atoms are in Å from the defect's middle, with z along the normal. Moments are Hirshfeld's. A small v is a vacancy.", "notes": ["In HSE06 and r²SCAN+rVV10 neutral In_Ga–H_ad is metastable, since the same atoms are lower as another defect, which is described at the end. No barrier between them was calculated, and no other neutral value is of that form.", "At the charge +2, r²SCAN+rVV10 didn't hold a further hole at the defect.", "In r²SCAN+rVV10 the level to the charge -2 lies well inside the conduction band, and isn't listed."], "host_values": {"lattice_constants_Å": {"HSE06": [3.776], "r²SCAN+rVV10": [3.751], "rev-vdW-DF2": [3.793]}, "bonds_in_HSE06_Å": {"Ga–Ga": [2.46], "Ga–Se": [2.47]}, "band_gap_eV": {"HSE06": 2.85, "screened hybrid": 3.74, "r²SCAN+rVV10": 2.59, "rev-vdW-DF2": 1.86, "r²SCAN+rVV10 with spin–orbit coupling": 2.57, "G₀W₀ from r²SCAN, on HSE06's structure": 3.68}, "valence_band_from_the_vacuum_eV": {"HSE06": -6.31, "screened hybrid": -6.79, "r²SCAN+rVV10": -6.08, "rev-vdW-DF2": -6.02, "r²SCAN+rVV10 with spin–orbit coupling": -6.06}, "static_screening_length_in_r²SCAN+rVV10_Å": 37.5, "carriers_trapped_by_the_perfect_sheet": {"about": "In the same cells and methods, the sheet with no defect was searched for a pair of holes or of electrons that traps itself, from joined atoms and broken bonds, and in HSE06 for a single carrier, from a few distortions. A positive depth means that they are lower trapped than in the band, and a negative one that the state is metastable. No barrier to trapping was calculated, and none of this was checked against a measurement.", "states": [{"carriers": "two electrons", "structure_in_HSE06": "One Ga lies 0.44 Å inwards and 0.91 Å sideways from a site of Ga, with 2 Ga at 2.42 and 2.65 Å and 2 Se at 2.49 Å. From it, that site's other neighbours are 1 Se at 3.48 Å. One Ga lies 0.45 Å inwards and 0.92 Å sideways from a site of Ga, with 2 Ga at 2.42 and 2.65 Å and 2 Se at 2.48 and 2.50 Å. From it, that site's other neighbours are 1 Se at 3.50 Å. Those two sites are 4.51 Å apart.", "transition": "(0/-2)", "below_the_conduction_band_eV": {"HSE06": -0.55, "screened hybrid": -0.11, "r²SCAN+rVV10": -0.57}}, {"carriers": "a hole", "structure_in_HSE06": "No bond is made or broken. The largest moment is 0.08 μB, on Se.", "transition": "(+1/0)", "above_the_valence_band_eV": {"HSE06": -0.27, "screened hybrid": 0.17}}, {"carriers": "two holes", "structure_in_HSE06": "Of the host's atoms, these have drawn apart: Ga–Ga from 2.46 to 4.26 Å.", "transition": "(+2/0)", "above_the_valence_band_eV": {"HSE06": -0.57, "screened hybrid": -0.21, "r²SCAN+rVV10": -0.91}}]}, "formation_energy_eV_per_formula_unit": {"HSE06": -1.42, "r²SCAN+rVV10": -1.26, "rev-vdW-DF2": -1.06}}, "formation_energy_when_neutral_eV": {"caution": "Some of these results are doubtful; see the notes after them.", "from solid In (I4/mmm), H₂ gas and solid Ga (Cmce)": {"HSE06": 2.1, "r²SCAN+rVV10": 2.03, "rev-vdW-DF2": 2.06}, "on the two limits": "They are lower bounds, since a guest's own compounds with the host's elements may form first, which can raise them by several eV.", "Ga-rich, with In from solid In (I4/mmm) and H from H₂ gas": {"HSE06": 2.1, "r²SCAN+rVV10": 2.03, "rev-vdW-DF2": 2.06}, "Se-rich, with In from solid In (I4/mmm) and H from H₂ gas": {"HSE06": 0.68, "r²SCAN+rVV10": 0.77, "rev-vdW-DF2": 1.0}, "notes_on_the_results": {"caution": ["At the charge 0 the same atoms were 0.2 eV lower as another defect, in HSE06, which isn't counted."]}}, "energy_to_part_it_into_its_two_neutral_defects_eV": {"HSE06": 0.12, "r²SCAN+rVV10": 0.1, "rev-vdW-DF2": 0.03}, "charge_with_the_Fermi_level_at_mid_gap": {"HSE06": "+1", "screened hybrid": "+1", "r²SCAN+rVV10": "+1 or -1", "rev-vdW-DF2": "+1"}, "charges_stable_within_the_gap": {"HSE06": [1, -1], "screened hybrid": [1, -1]}, "charge_transition_levels": [{"transition": "(+1/0)", "caution": "Some of these results are doubtful; see the notes after them.", "from_the_vacuum_eV": {"HSE06": -4.62, "screened hybrid": -4.74, "r²SCAN+rVV10": -4.7, "rev-vdW-DF2": -4.75, "r²SCAN+rVV10 with spin–orbit coupling": -4.69}, "above_the_valence_band_eV": {"HSE06": 1.7, "screened hybrid": 2.05, "r²SCAN+rVV10": 1.38, "rev-vdW-DF2": 1.27, "r²SCAN+rVV10 with spin–orbit coupling": 1.36}, "below_the_conduction_band_eV": {"HSE06": 1.15, "screened hybrid": 1.68, "r²SCAN+rVV10": 1.21, "rev-vdW-DF2": 0.59, "r²SCAN+rVV10 with spin–orbit coupling": 1.2}, "notes_on_the_results": {"caution": ["At the charge 0 the same atoms were 0.2 eV lower as another defect, in HSE06, which isn't counted. In HSE06 the charge 0 is never the lowest (negative U)."]}}, {"transition": "(0/-1)", "caution": "Some of these results are doubtful; see the notes after them.", "from_the_vacuum_eV": {"HSE06": -4.76, "screened hybrid": -4.75, "r²SCAN+rVV10": -4.76, "rev-vdW-DF2": -5.0, "r²SCAN+rVV10 with spin–orbit coupling": -4.75}, "above_the_valence_band_eV": {"HSE06": 1.55, "screened hybrid": 2.04, "r²SCAN+rVV10": 1.32, "rev-vdW-DF2": 1.01, "r²SCAN+rVV10 with spin–orbit coupling": 1.3}, "below_the_conduction_band_eV": {"HSE06": 1.3, "screened hybrid": 1.7, "r²SCAN+rVV10": 1.27, "rev-vdW-DF2": 0.85, "r²SCAN+rVV10 with spin–orbit coupling": 1.27}, "notes_on_the_results": {"caution": ["At the charge 0 the same atoms were 0.2 eV lower as another defect, in HSE06, which isn't counted. At the charge -1 the same atoms were 0.5 eV lower as another defect, in r²SCAN+rVV10's rough search, which isn't counted. In HSE06 the charge 0 is never the lowest (negative U)."]}}, {"transition": "(+1/-1)", "caution": "Some of these results are doubtful; see the notes after them.", "from_the_vacuum_eV": {"HSE06": -4.69, "screened hybrid": -4.75, "r²SCAN+rVV10": -4.73, "rev-vdW-DF2": -4.88, "r²SCAN+rVV10 with spin–orbit coupling": -4.72}, "above_the_valence_band_eV": {"HSE06": 1.62, "screened hybrid": 2.05, "r²SCAN+rVV10": 1.35, "rev-vdW-DF2": 1.14, "r²SCAN+rVV10 with spin–orbit coupling": 1.33}, "below_the_conduction_band_eV": {"HSE06": 1.23, "screened hybrid": 1.69, "r²SCAN+rVV10": 1.24, "rev-vdW-DF2": 0.72, "r²SCAN+rVV10 with spin–orbit coupling": 1.24}, "notes_on_the_results": {"caution": ["At the charge -1 the same atoms were 0.5 eV lower as another defect, in r²SCAN+rVV10's rough search, which isn't counted."]}}], "agreement_of_the_methods": "HSE06, r²SCAN+rVV10 and rev-vdW-DF2 agree on the sign of the formation energy from the elements, and span 0.07 eV, or 3% of the largest. HSE06, screened hybrid, r²SCAN+rVV10 and rev-vdW-DF2 agree on its charge at mid-gap, though a level lies close to there. From the vacuum, the 4 functionals' (+1/0) levels span 0.13 eV, or 5% of HSE06's gap. From the vacuum, the 4 functionals' (0/-1) levels span 0.25 eV, or 9% of HSE06's gap. From the vacuum, the 4 functionals' (+1/-1) levels span 0.19 eV, or 7% of HSE06's gap.", "states": [{"charge": 1, "method": "HSE06", "net_spin_μB": 0, "structure": "One In lies 0.06 Å sideways from a site of Ga, with 1 Ga at 2.60 Å and 3 Se at 2.61 Å. One H lies 1.18 Å beyond the sheet's outer plane of atoms, in line with a site of Se along the normal, with 1 Se at 1.47 Å. The In and the H are 5.35 Å apart.", "Bader_charges_e": ["In +0.84", "H -0.01"], "one_electron_levels_in_the_gap_eV": {"HSE06": ["2.67: empty, 57% on Ga, 35% on Se"], "r²SCAN+rVV10 with spin–orbit coupling": ["2.27 (×2): empty"]}, "charge_correction_eV": 0.76, "nearest_atoms": ["In 1.01 0.59 1.32", "H -1.01 -0.59 -3.49", "Se -0.94 -0.54 -2.02", "Ga 1.20 0.70 -1.27", "Se 0.97 2.90 2.53", "Se 2.99 -0.60 2.53", "Se -1.04 -0.60 2.44", "Ga -0.93 -2.96 -1.13", "Ga -3.04 0.68 -1.13", "Ga 4.78 0.54 1.27", "Ga 2.85 3.87 1.27", "Ga -0.92 3.86 1.28", "Ga 2.88 -2.72 1.28"], "next_states_found": [{"higher_by_eV": {"HSE06": 0.01}, "net_spin_μB": 0, "structure": "One In lies 0.29 Å sideways from a site of Ga, with 3 Se at 2.59 (×2) and 2.74 Å and 1 Ga at 2.60 Å. One H lies 1.21 Å beyond the sheet's outer plane of atoms, in line with a site of Se along the normal, with 1 Se at 1.47 Å. The In and the H are 3.56 Å apart."}, {"higher_by_eV": {"HSE06": 0.4}, "net_spin_μB": 0, "structure": "One Ga lies 1.69 Å outwards from a site of Ga, with 1 H at 1.54 Å and 3 Se at 2.43 (×2) and 2.47 Å. One Se lies 1.17 Å inwards and 0.49 Å sideways from a site of Se, with 3 Ga at 2.47 and 2.62 (×2) Å and 1 In at 2.72 Å. One In lies 0.33 Å sideways from a site of Ga, with 4 Se at 2.58 (×3) and 2.72 Å. One H lies 1.95 Å beyond the sheet's outer plane of atoms, leaning from its nearest atom, with 1 Ga at 1.54 Å. The sheet bends by 0.3 Å across the cell. The In and the H are 5.55 Å apart."}]}, {"charge": 0, "method": "HSE06", "net_spin_μB": 1, "structure": "One Ga lies 1.82 Å outwards from a site of Ga, with 1 H at 1.55 Å and 3 Se at 2.45 Å. One In lies 0.21 Å inwards from a site of Ga, with 3 Se at 2.67 Å. One H lies 2.23 Å beyond the sheet's outer plane of atoms, in line with a site of Ga along the normal, with 1 Ga at 1.55 Å. The two sites are 2.46 Å apart, one above the other. The In and the H are 5.62 Å apart.", "largest_moments_μB": ["In 0.47", "Se 0.12", "Se 0.12", "Se 0.12"], "Bader_charges_e": ["Ga +1.15", "In +0.80", "H -0.33"], "one_electron_levels_in_the_gap_eV": {"HSE06": ["0.42: up, filled, 53% on Se, 38% on In, 9% on Ga", "1.74: down, empty, 46% on Se, 45% on In, 9% on Ga"], "r²SCAN+rVV10 with spin–orbit coupling": ["0.34: filled", "1.23: empty"]}, "nearest_atoms": ["Ga 0.00 0.00 -3.06", "In 0.00 0.00 1.00", "H 0.00 0.00 -4.62", "Se 2.05 -1.19 -2.47", "Se -2.05 -1.19 -2.46", "Se 0.00 2.37 -2.46", "Se 0.00 2.28 2.39", "Se 1.97 -1.14 2.39", "Se -1.97 -1.14 2.39", "Ga 3.80 0.03 -1.23", "Ga -1.87 -3.31 -1.22", "Ga -3.80 0.03 -1.22", "Ga -1.93 3.27 -1.22", "Ga 1.87 -3.31 -1.22", "Ga 1.93 3.27 -1.22", "Ga -1.90 3.30 1.23", "Ga 1.91 -3.30 1.23", "Ga 3.81 -0.01 1.23", "Ga -1.91 -3.30 1.23", "Ga -3.81 -0.01 1.23", "Ga 1.90 3.30 1.23"], "next_states_found": [{"higher_by_eV": {"HSE06": 0.06}, "net_spin_μB": 1, "structure": "One In lies 0.05 Å outwards and 0.05 Å sideways from a site of Ga, with 1 Ga at 2.61 Å and 3 Se at 2.62, 2.64 and 2.67 Å. One H lies 1.36 Å beyond the sheet's outer plane of atoms, leaning from its nearest atom, with 1 Se at 1.51 Å. Of the host's atoms, these have drawn apart: Ga–Se from 2.47 to 3.03 Å. The In and the H are 3.22 Å apart."}, {"higher_by_eV": {"HSE06": 0.22}, "net_spin_μB": 1, "structure": "One In lies 0.07 Å outwards and 0.07 Å sideways from a site of Ga, with 1 Ga at 2.57 Å and 3 Se at 2.64 Å. One H lies 1.14 Å beyond the sheet's outer plane of atoms, leaning from its nearest atom, with 1 Se at 1.48 Å. Of the host's atoms, these have drawn apart: Ga–Se from 2.47 to 3.38 Å. The In and the H are 5.66 Å apart."}]}, {"charge": -1, "method": "HSE06", "net_spin_μB": 0, "structure": "One Ga lies 1.86 Å outwards from a site of Ga, with 1 H at 1.56 Å and 3 Se at 2.46 Å. One In lies 0.59 Å inwards from a site of Ga, with 3 Se at 2.90 Å. One H lies 2.27 Å beyond the sheet's outer plane of atoms, in line with a site of Ga along the normal, with 1 Ga at 1.56 Å. The two sites are 2.46 Å apart, one above the other. The In and the H are 5.29 Å apart.", "Bader_charges_e": ["Ga +1.14", "In +0.51", "H -0.36"], "one_electron_levels_in_the_gap_eV": {"HSE06": ["0.05 (×2): filled, 65% on Se, 35% on Ga", "0.72: filled, 52% on Se, 39% on In, 8% on Ga"], "r²SCAN+rVV10 with spin–orbit coupling": ["0.01 (×2): filled", "0.05 (×4): filled", "0.71 (×2): filled"]}, "charge_correction_eV": 0.75, "nearest_atoms": ["Ga 0.00 0.00 -3.09", "In 0.00 0.00 0.63", "H 0.00 0.00 -4.66", "Se 0.00 2.40 -2.59", "Se 2.08 -1.20 -2.59", "Se -2.08 -1.20 -2.59", "Se -1.93 -1.11 2.48", "Se 0.00 2.23 2.48", "Se 1.93 -1.11 2.48", "Ga -1.81 3.24 1.27", "Ga 1.90 -3.19 1.27", "Ga 3.71 -0.05 1.27", "Ga 1.81 3.24 1.27", "Ga -1.90 -3.19 1.27", "Ga -3.71 -0.05 1.27", "Ga -1.86 3.23 -1.20", "Ga 1.87 -3.23 -1.20", "Ga 3.73 0.00 -1.20", "Ga 1.87 3.23 -1.20", "Ga -1.87 -3.23 -1.20", "Ga -3.73 0.00 -1.20"]}], "lowest_neutral_shapes_of_the_search": [{"method": "r²SCAN+rVV10, roughly, in the small cell", "above_the_lowest_eV": 0.0, "net_spin_μB": 1, "structure": "One Ga lies 1.84 Å outwards from a site of Ga, with 1 H at 1.55 Å and 3 Se at 2.43 Å. One In lies 0.32 Å inwards from a site of Ga, with 3 Se at 2.67 Å. One H lies 2.23 Å beyond the sheet's outer plane of atoms, in line with a site of Ga along the normal, with 1 Ga at 1.55 Å. The two sites are 2.44 Å apart, one above the other. The In and the H are 5.50 Å apart."}, {"method": "r²SCAN+rVV10, roughly, in the small cell", "above_the_lowest_eV": 0.07, "net_spin_μB": 1, "structure": "One In lies 0.05 Å sideways from a site of Ga, with 1 Ga at 2.59 Å and 3 Se at 2.62 (×2) and 2.66 Å. One H lies 1.36 Å beyond the sheet's outer plane of atoms, leaning from its nearest atom, with 1 Se at 1.52 Å. Of the host's atoms, these have drawn apart: Ga–Se from 2.46 to 2.92 Å. The In and the H are 3.23 Å apart."}, {"method": "r²SCAN+rVV10, roughly, in the small cell", "above_the_lowest_eV": 0.09, "net_spin_μB": 1, "structure": "One In lies 0.05 Å inwards and 0.07 Å sideways from a site of Ga, with 1 Ga at 2.59 Å and 3 Se at 2.62 (×2) and 2.63 Å. One H lies 1.29 Å beyond the sheet's outer plane of atoms, leaning from its nearest atom, with 1 Se at 1.54 Å. The In and the H are 5.22 Å apart."}, {"method": "r²SCAN+rVV10, roughly, in the small cell", "above_the_lowest_eV": 0.24, "net_spin_μB": 1, "structure": "One In lies on a site of Ga, with 1 Ga at 2.58 Å and 3 Se at 2.62 (×2) and 2.67 Å. One H lies 1.20 Å beyond the sheet's outer plane of atoms, leaning from its nearest atom, with 1 Se at 1.48 Å. Of the host's atoms, these have drawn apart: Ga–Se from 2.46 to 3.44 Å. The In and the H are 3.11 Å apart."}], "the_same_neutral_atoms_as_another_defect": {"lower_by_eV": {"HSE06": 0.21, "r²SCAN+rVV10": 0.32}, "method": "HSE06", "net_spin_μB": 1, "structure": "One In lies on a site of Ga, with 1 Ga at 2.60 Å and 3 Se at 2.62 (×2) and 2.65 Å. One H lies 0.06 Å from the sheet's middle plane, leaning from its nearest atom, with 1 Ga at 1.79 Å. The In and the H are 2.75 Å apart."}, "run_times": ["r²SCAN+rVV10 single point in our DFT code (48 atoms): 17 s on 4 vCPUs (AMD EPYC).", "r²SCAN+rVV10 rough relaxations of the search, up to eight in turn, in our DFT code, 19 runs (49 atoms): 79 to 7,630 s each on 4 vCPUs (AMD EPYC 9755).", "relaxations with a learned potential, and not DFT (49 atoms): 3 s on one shared H100.", "r²SCAN+rVV10 single point in our DFT code, 5 runs (144 to 145 atoms): 81 to 431 s each on 16 vCPUs (AMD EPYC, AMD EPYC 9755).", "r²SCAN+rVV10 relaxation in our DFT code, 12 runs (145 atoms): 240 to 1,682 s each on 16 vCPUs (AMD EPYC 9755, Intel Xeon 6975P-C).", "HSE06 single point in our DFT code (144 atoms): 18 s on one H200.", "HSE06 relaxation in our DFT code, 10 runs (145 atoms): 19 to 52 s each on one H100.", "r²SCAN+rVV10 relaxation in our DFT code, in which at least one calculation stopped for want of memory (145 atoms): 679 s on 16 vCPUs (AMD EPYC 9755).", "r²SCAN+rVV10 relaxation in our DFT code (145 atoms): 22 s on one H100.", "r²SCAN+rVV10 search for a lower electronic state in our DFT code, 3 runs (145 atoms): 1,053 to 1,281 s each on 16 vCPUs (AMD EPYC 9755).", "HSE06 search for a lower electronic state in our DFT code, 6 runs (145 atoms): 63 to 90 s each on one H100.", "r²SCAN+rVV10 search for a lower electronic state in our DFT code, in which at least one calculation stopped for want of memory, 3 runs (145 atoms): 369 to 469 s each on 16 vCPUs (AMD EPYC 9755).", "r²SCAN+rVV10 search for a lower electronic state in our DFT code, 3 runs (145 atoms): 19 to 21 s each on one H100.", "screened hybrid single point in our DFT code (144 atoms): 58 s on one H200.", "screened hybrid single point with a search for a lower electronic state in our DFT code, 3 runs (145 atoms): 86 to 189 s each on one H100.", "rev-vdW-DF2 single point in our DFT code (144 atoms): 75 s on 16 vCPUs (AMD EPYC).", "rev-vdW-DF2 relaxation with a search for a lower electronic state in our DFT code, 3 runs (145 atoms): 347 to 978 s each on 16 vCPUs (AMD EPYC 9755).", "r²SCAN+rVV10 spin–orbit single point in our DFT code (144 atoms): 21 s on one H200.", "r²SCAN+rVV10 spin–orbit single point with a search for a lower electronic state in our DFT code, 3 runs (145 atoms): 20 to 62 s each on one H100."]}